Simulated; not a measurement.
{"formula": "Si5O(PO4)6", "space_group": "R-3", "property": "point defect", "of": {"defect": "Cl on O's site", "site": ["O", "18f", 0.0647, 0.2092, 0.9593]}, "method": {"name": "HSE06 supercell at one k-point, with the atoms held where r²SCAN left them after a search in PBEsol, and corrected for its size", "program": "VASP 6.6.1, with our DFT code for the band gap and the permittivities, and pydefect 0.10.1 for the correction"}, "notes": ["The study in r²SCAN has these doubts. A charge more negative than −1 would be unusual for this defect, and isn't counted. Its last electrons may be trapped on the host's atoms beside it. Whether a charge more negative than −1 is stable isn't known, since that turns on an energy that this method can't give. The hybrid ran only on its structures, so a level beside a charge of −2 isn't settled here either.", "The remaining notes are on the crystal's structure and ground state.", "The gap in r²SCAN is typically 20 to 30% too narrow, by our tests."], "caution": "Some of these results are doubtful; see the notes after them.", "values": {"host_band_gap_eV": 7.84, "stable_charges": [1, -1], "further_charges_may_be_stable": true, "transition_levels": [{"charges": "+1/-1", "above_valence_band_eV": 4.42, "below_conduction_band_eV": 3.43}]}, "structure": {"cell": {"a": 7.868, "c": 24.196}, "sites": [["Si", "3a", 0, 0, 0], ["Si", "6c", 0, 0, 0.1799], ["Si", "6c", 0, 0, 0.4342], ["P", "18f", 0.0191, 0.2856, 0.9075], ["O", "3b", 0, 0, 0.5], ["O", "18f", 0.0206, 0.8188, 0.4101], ["O", "18f", 0.0647, 0.2092, 0.9593], ["O", "18f", 0.0804, 0.8742, 0.7783], ["O", "18f", 0.0828, 0.87, 0.1374]], "relaxed_in": "r²SCAN", "starting_structure": "a calculated one from the Materials Project"}, "ground_state": {"method": "r²SCAN", "program": "our DFT code", "energy_above_hull_meV_per_atom": 0, "magnetic_order": "none"}, "notes_on_the_results": {"notes": ["Charges from +1 to −3 were calculated, in a supercell of 108 atoms whose images lie 9.3 Å apart. There, at one mean-value k-point, away from Γ, VASP relaxed 22 defect structures with PBEsol, and then, with r²SCAN, the best at each charge that the defect held. A relaxation stops, often at its first step in the second functional, once it is predicted to gain under 4 meV more in the first or 8 meV in the second, and that gain is counted. One that runs out of steps may have up to 50 meV left. The size correction (after Kumagai and Oba) uses a static permittivity of 5.0 to 5.4 by axis. Of three sites it is on the one that is lowest at a charge of +1, by 0.26 and 0.42 eV in PBEsol. Its other charges were started only there, and on another site its levels may differ. Of the five sites that O has, only three were calculated.", "VASP then ran HSE06 on five of the defect's structures and on the perfect cell, with the atoms held. Those are the states that were stable in r²SCAN or might become so, and the hybrid hasn't tested any other charge. The valence-band top is the perfect cell's highest level, moved by r²SCAN's step from its k-point to the true top, and the gap of 7.8 eV is HSE06's by our DFT code.", "As the Fermi level rises through the gap, the defect's charge seems to go from +1 to −1, then −2. (+1/−1) lies 4.42 eV above the valence-band top and 3.43 eV below the conduction-band bottom. It takes more than one electron at once (negative U), and there the charge 0 lies 0.95 eV higher. (−1/−2) isn't settled, and came out 7.55 eV above the valence-band top and 0.30 eV below the conduction-band bottom.", "Counting from the valence-band top, the study from r²SCAN's energies, in the same gap, has (+1/−1) at 4.36 eV; (−1/−2) at 7.52 eV. Not all of that study's levels are settled.", "At a charge of +1, it has 1 P at 1.98 Å, where O had 1 P at 1.51 Å and 1 Si at 1.76 Å (of which 1 Si is now 2.54 Å away), and lies 0.8 Å off the site. At a charge of −1, it has 1 Si at 2.19 Å, where O had 1 P at 1.51 Å and 1 Si at 1.76 Å (of which 1 Si is now 4.34 Å away and 1 P is now 3.43 Å away), and lies 3.1 Å off the site. At a charge of −2, with one unpaired electron and 50% of the atoms' spin on one Si, it has 1 Si at 2.17 Å, where O had 1 P at 1.51 Å and 1 Si at 1.76 Å (of which 1 Si is now 4.32 Å away and 1 P is now 3.34 Å away), and lies 3.1 Å off the site.", "That near the conduction-band bottom, and at so high a charge, (−1/−2) may not lie in the gap at all, given the error of the correction for the cell's size.", "At a charge of −1 and −2 it has moved so far that it is really an interstitial beside a vacancy. Only the nearest neighbours are listed, so longer bonds may be left out.", "HSE06 often makes so wide a gap too narrow, by a few tenths of an eV or, in the widest, by over 2 eV, so levels may lie further from one edge or both than is given, and one just inside the true gap may be missed."], "on_the_method": {"known_error": "Twenty donors' levels were 0.13 eV from measured ones on average, but the eight deeper than 0.1 eV were 0.3 off and the worst 1.2."}}, "run_times": {"this_property": ["Our DFT code, r²SCAN single point (36 atoms, 25 k-points): 10 s on 4 vCPUs (AMD EPYC).", "Our DFT code, HSE06 single point with band energies (36 atoms, 16 k-points, bands at 1 k-point): 66 s on 16 vCPUs (AMD EPYC).", "Our DFT code, r²SCAN single point with band energies (36 atoms, 4×4×4 k-mesh, bands at 4 k-points): 8 s on 16 vCPUs (AMD EPYC).", "Our DFT code, r²SCAN DFPT Γ-point phonons, permittivity and Born charges with their ground state (36 atoms, 25 k-points, further k-points of its own for the field's response): 82 s on 16 vCPUs (AMD EPYC).", "pydefect, finite-size charge corrections, 27 runs: 2 to 3 s each on 4 vCPUs (AMD EPYC), summing to 70 s.", "Its runs, timed or not, include those on the perfect crystal, and the semilocal search for the defect's structures."]}}